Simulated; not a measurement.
{"formula": "VMo", "space_group": "Cmmm", "property": "optical response and colour of a metal", "method": {"name": "r²SCAN", "program": "dft", "known_error": "In our tests on 21 metals, its reflectance near 633 nm missed the measured one by 4 percentage points in the median, but by 19 to 28 in copper, TiN and AuAl₂, and in an earlier test by 38 in VN."}, "notes": ["The spectrum is that of independent particles, without local fields or spin–orbit coupling. The free electrons' damping isn't calculated, but taken as 0.1 eV. The transitions between bands are smeared by 0.1 eV, and their lifetimes, which would smooth peaks and dips, are left out.", "A reflectance is a flat surface's at normal incidence, and the colour is that of its mirror reflection in daylight. They and ε are means over polarisations. The film is free-standing and has that mean ε, and the sunlight is AM1.5G. The sphere is far smaller than the wavelength, and a value for a range is a mean over photon energy. The dip is the lowest clear local minimum from 390 to 750 nm, and its place is only rough.", "The lowest plasmon is taken as the first energy at which ε₁ rises through zero with an ε₂ under 2, or under 5 if that zero is sharp. The strongest peak of energy loss can lie far higher. Over 8 eV ε₁ often grazes zero, so the plasmon can be many eV wide, and another zero could have counted. Its energy hasn't been tested against measurement."], "values": {"unscreened_plasma_energy_of_free_electrons_eV": 7.37, "least_unscreened_plasma_energy_over_polarisations_eV": 6.93, "polarisation_of_plasmon_and_onset": "along b", "lowest_plasmon_eV": 10.93, "interband_onset_eV": null, "reflectance_percent": {"450 nm": 54, "550 nm": 60, "633 nm": 60, "650 nm": 61}, "permittivity_at_633_nm": {"ε1": -2.9, "ε2": 27}, "dip_in_reflectance": {"wavelength_nm": 420, "reflectance_percent": 53}, "interband_ε2": {"0.5 eV": 55, "0.75 eV": 42, "1 eV": 33, "1.25 eV": 35, "1.5 eV": 35, "2 eV": 26, "3 eV": 23, "5 eV": 14}, "plasmonic_quality_−ε1/ε2_at_633_nm": 0.11, "colour_CIELAB": {"L*": 81, "a*": -2, "b*": 4, "C*": 4}, "sunlight_absorbed_by_an_opaque_piece_percent": 34, "daylight_through_a_10_nm_film_percent": 15, "width_of_hyperbolic_range_eV": 0.0, "absorption_of_a_small_sphere_in_water_um2_per_um3": {"400 to 700 nm": 10, "700 to 1350 nm": 3.8}, "mean_interband_ε2_from_800_to_2500_nm": 39}, "structure": {"cell": {"a": 3.071, "b": 4.44, "c": 4.224}, "sites": [["V", "2a", 0, 0, 0], ["Mo", "2c", 0.5, 0, 0.5]], "relaxed_in": "r²SCAN", "starting_structure": "a calculated one from the Materials Project"}, "ground_state": {"method": "r²SCAN", "program": "dft", "energy_above_hull_meV_per_atom": 27, "magnetic_order": "none"}, "notes_on_the_results": {"notes": ["The free electrons' plasma energy is 7.37 eV (7.3 along a, 7.8 along b and 6.9 along c). The plasmon is given for light polarised along b, where the crystal conducts best. That polarisation's ε₁ first rises through zero at 2.02 eV, but with an ε₂ of 23 that is too damped to count as a plasmon. The lowest zero that is sharp, or has little loss, is the plasmon at 10.93 eV.", "Up to 8 eV, the mean ε₂ of the transitions between bands has local peaks of 28 at 3.4 eV and 4.1 at 7.7 eV. For light polarised along b, the ε₂ of the transitions between bands is already over 1 at 0.3 eV, the lowest energy that is looked at, so no onset is given. A clear window, in which it stays under 1 just above the plasmon, is looked for only where the plasmon lies under 5 eV.", "At 633 nm, depending on the polarisation, it reflects 63% along a, 57% along b and 61% along c, a contrast of 6 points.", "The absorption of a small sphere of it in water has no strong, clear peak between 0.5 and 5 eV, but rises to 26 μm² per μm³ by 5 eV. The sphere's plasmon needs ε₁ near −3.5 and a small ε₂.", "From 2.02 eV to 2.85 eV, ε₁ is negative for one polarisation and positive for another, and that is the widest of several such stretches. But to count as hyperbolic it has to be larger in size than ε₂ in both, and no such range is 0.05 eV wide. Within that stretch it comes nearest at 2.64 eV, where ε is −1.5 + 22i along a, 2.4 + 23i along b and −2.8 + 24i along c.", "The remaining notes are on the crystal's structure and ground state.", "The crystal lies 27 meV per atom above another structure of this formula, one from OQMD in space group Pm-3m."]}, "run_times": {"this_property": ["r²SCAN single point with independent-particle optics (2 atoms, 1,960 k-points, 980-point k-mesh for the optics, 34 bands, k·p interpolation between the k-points): 31 s on 4 vCPUs (AMD EPYC)."]}}